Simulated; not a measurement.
{"guest": "Nb", "face": "δ-Ni₂Si(100)", "about": "Nb in place of Ni, from the face inwards. That bears on whether it gathers at the face of a growing film of Ni2Si, or is buried in it. The face was cut from the crystal with a = 5.02, b = 3.71, c = 7.04 Å, with Ni outermost.", "method": "Plane-wave PAW DFT in VASP 6.6.1, with its usual datasets at 450 eV. rev-vdW-DF2 made the structures, from the proposals of the learned potential PET-MAD. RPBE, BEEF-vdW and r²SCAN+rVV10 are single points on those, with all lengths scaled to each one's own lattice. The face is an ideal one, in a small cell with no other defect, and energies are electronic unless they say otherwise. The slab is Ni40Si20, 11.9 Å thick with its lowest 24 atoms held, in a cell of 0.52 nm² by 25.6 Å. Its k-mesh is 3×3 for structures and 4×5 shifted for energies, which are extrapolated from a Gaussian smearing of 0.2 eV, and have a dipole correction. The slab's runs have no spin, and each state was tested for a magnet from one start in rev-vdW-DF2. As the clean slab relaxed, an atom moved by 0.44 Å from the ideal cut. Against rev-vdW-DF2's, lengths are +1.2% in RPBE, +0.7% in BEEF-vdW, -0.9% in r²SCAN+rVV10. The guest is counted from solid Nb, and the atom that it replaces from ferromagnetic solid Ni, which needn't be in equilibrium with this compound.", "search": "One Ni atom was replaced in each of 4 of its planes, which belong to 2 unlike sublattices. Energies are compared within each. At each site, PET-MAD relaxed 32 starts up to 1.5 Å off the site, and DFT the lowest one or two that stayed within 2.4 Å of it and left the other atoms on theirs. Any structure in which whole planes of the film had slid was set aside, even if lower, since these values are for the unfaulted film. The guest may be lower between the atoms, on top of the face, or where a neighbour has filled the site, none of which is sought here, and nor is any barrier.", "known_errors": ["Our check against measurements, mostly quoted ones, had only lone atoms in pure metals, with no halogen and only two on a lattice site. It added the interstitials' zero-point energies. For the deepest H's energy against the enthalpy of solution in the bulk, in 14 cases (H), rev-vdW-DF2 was off by a mean 0.11 eV (24% of their mean size), and by 21% in the changes between them, which met our mark. The first figure is 42% in RPBE, 52% in BEEF-vdW and 23% in r²SCAN+rVV10. For the face's state against the deepest, beside the enthalpy of segregation, in 15 cases (C, S, Si and H), rev-vdW-DF2 was off by a mean 0.29 eV (23% of their mean size), and by 56% in the changes between them, which missed our mark. The first figure is 25% in RPBE, 25% in BEEF-vdW and 30% in r²SCAN+rVV10. Those on a lattice site were off by 0.70 eV (50%) and 0.75 eV (79%), against measurements that we had marked beforehand as weak.", "In random samples, the differences between a case's states and tops moved by a mean 0.01 eV (1% of their mean size) and at most 0.10 eV, in 174 cases, with two more k-points each way in rev-vdW-DF2. Lone atoms' formation energies then moved by a mean 0.01 eV (1% of their mean size) and at most 0.14 eV, in 171 cases. The Bader charges' grid wasn't tested.", "Our DFT code, a second code with its own datasets, differed on the energies between states and tops by a mean 0.02 eV (1% of their mean size) and at most 0.14 eV, in 122 cases, and in r²SCAN+rVV10 by a mean 0.02 eV (1% of their mean size) and at most 0.15 eV, in 122 cases. It didn't repeat the formation energies.", "On lattice sites, a larger slab moved those differences in rev-vdW-DF2 by a mean 0.11 eV (13% of their mean size) and at most 0.53 eV, in 18 cases, and the formation energies by a mean 0.09 eV (5% of their mean size) and at most 0.59 eV, in 20 cases.", "Between the atoms, a larger slab moved those differences in rev-vdW-DF2 by a mean 0.08 eV (4% of their mean size) and at most 0.37 eV, in 9 cases, and the formation energies by a mean 0.05 eV (4% of their mean size) and at most 0.20 eV, in 9 cases.", "With three times the starts, on the same potential, 1 of 119 states and 1 of 15 tops were new or over 0.05 eV lower."], "sites": [{"site_under_the_outermost_atoms_Å": 0.0, "sublattice": "A", "the_guest_lies": "in the site", "formation_energy_eV": {"rev-vdW-DF2": 1.13, "RPBE": 1.06, "BEEF-vdW": 1.09, "r²SCAN+rVV10": 0.99, "range": "0.14 eV, 13% of their mean size", "signs": "agree"}, "energy_over_that_at_4.4_Å_eV": {"rev-vdW-DF2": 0.26, "RPBE": 0.32, "BEEF-vdW": 0.28, "r²SCAN+rVV10": -0.03, "range": "0.35 eV, 157% of their mean size", "signs": "too near zero to tell"}, "in_rev-vdW-DF2": {"move_off_the_site_Å": 0.34, "height_over_the_clean_face's_outermost_atoms_Å": 0.34, "nearest_neighbours_Å": {"Si": [2.52, 2.54, 2.54], "Ni": [2.61, 2.66, 2.68, 2.71]}, "bader_charge_e": 0.85, "largest_move_of_a_film_atom_Å": 0.22, "it_and_its_neighbours_Å": "Nb 0.00 0.00 0.34; Si -2.03 -1.13 -0.63; Si 0.27 2.25 -0.80; Si 2.03 -1.13 -0.68; Ni -1.73 1.10 -1.29; Ni -0.01 -2.12 -1.27; Ni 0.55 0.23 -2.28; Ni 2.26 1.14 -0.65"}}, {"site_under_the_outermost_atoms_Å": 0.7, "sublattice": "B", "the_guest_lies": "in the site", "formation_energy_eV": {"rev-vdW-DF2": 1.37, "RPBE": 1.33, "BEEF-vdW": 1.41, "r²SCAN+rVV10": 1.34, "range": "0.08 eV, 6% of their mean size", "signs": "agree"}, "energy_over_that_at_3.8_Å_eV": {"rev-vdW-DF2": 0.13, "RPBE": 0.15, "BEEF-vdW": 0.21, "r²SCAN+rVV10": -0.03, "range": "0.24 eV, 185% of their mean size", "signs": "too near zero to tell"}, "in_rev-vdW-DF2": {"move_off_the_site_Å": 0.57, "height_over_the_clean_face's_outermost_atoms_Å": -0.67, "nearest_neighbours_Å": {"Ni": [2.4, 2.51, 2.57, 2.81, 2.84], "Si": [2.53, 2.57, 2.65, 2.66]}, "bader_charge_e": 1.0, "largest_move_of_a_film_atom_Å": 1.28, "it_and_its_neighbours_Å": "Nb 0.00 0.00 -0.67; Ni 1.88 -0.56 -2.05; Ni -1.82 -0.26 -2.38; Si -0.75 -2.07 0.57; Si 1.97 1.64 -0.52; Ni -2.41 -0.53 0.06; Si 0.22 0.76 -3.20; Si -2.06 1.68 -0.69; Ni -0.11 2.61 -1.68; Ni 1.34 -2.50 -0.59"}}, {"site_under_the_outermost_atoms_Å": 3.8, "sublattice": "B", "the_guest_lies": "in the site", "formation_energy_eV": {"rev-vdW-DF2": 1.24, "RPBE": 1.18, "BEEF-vdW": 1.19, "r²SCAN+rVV10": 1.36, "range": "0.18 eV, 14% of their mean size", "signs": "agree"}, "in_rev-vdW-DF2": {"move_off_the_site_Å": 0.39, "height_over_the_clean_face's_outermost_atoms_Å": -3.4, "nearest_neighbours_Å": {"Si": [2.48, 2.52, 2.52, 2.65, 2.86], "Ni": [2.59, 2.59, 2.73, 2.76, 2.82, 2.82, 2.87, 2.87, 2.87]}, "bader_charge_e": 0.9, "largest_move_of_a_film_atom_Å": 0.51, "it_and_its_neighbours_Å": "Nb 0.00 0.00 -3.40; Si -2.17 -1.14 -3.75; Si 2.22 -1.12 -3.02; Si 0.33 2.47 -3.02; Ni -1.77 1.52 -2.28; Ni 0.25 -2.32 -2.28; Si -0.24 -0.13 -6.03; Ni 1.94 1.02 -1.79; Ni 2.28 1.20 -4.37; Ni -2.24 0.94 -4.83; Ni -0.48 -2.38 -4.83; Si -0.01 0.00 -0.54; Ni 0.00 2.07 -5.38; Ni 1.70 -1.17 -5.39; Ni -1.89 -1.00 -1.49"}}, {"site_under_the_outermost_atoms_Å": 4.4, "sublattice": "A", "the_guest_lies": "in the site", "formation_energy_eV": {"rev-vdW-DF2": 0.86, "RPBE": 0.75, "BEEF-vdW": 0.81, "r²SCAN+rVV10": 1.02, "range": "0.27 eV, 31% of their mean size", "signs": "agree"}, "in_rev-vdW-DF2": {"move_off_the_site_Å": 0.24, "height_over_the_clean_face's_outermost_atoms_Å": -4.17, "nearest_neighbours_Å": {"Si": [2.55, 2.55, 2.56, 2.66, 2.66], "Ni": [2.59, 2.59, 2.64, 2.71, 2.78, 2.8, 2.81, 2.81]}, "bader_charge_e": 0.98, "largest_move_of_a_film_atom_Å": 0.38, "it_and_its_neighbours_Å": "Nb 0.00 0.00 -4.17; Si 1.36 -1.46 -5.76; Si -0.44 1.95 -5.76; Si 2.09 1.11 -3.19; Ni -0.07 2.11 -2.67; Ni 1.70 -1.24 -2.67; Ni -2.29 -1.21 -3.65; Si -2.11 1.01 -2.90; Si -0.36 -2.31 -2.90; Ni -0.63 -0.33 -1.55; Ni 1.56 0.82 -6.32; Ni -0.69 -0.36 -6.86; Ni -0.69 -2.48 -5.30; Ni -2.43 0.83 -5.30"}}], "doubts": ["Some of these results are doubtful; see the notes after them."], "notes_on_the_results": {"doubts": ["The clean slab may be a magnet, as its test with spin gave no usable energy.", "The state at 0.7 Å has one of the film's atoms 1.3 Å off its site, so its energy includes that rearrangement.", "The state at 3.8 Å has a whole plane of the film shifted sideways by 0.3 Å, so its energy may depend on the slab's size."]}, "run_times": ["rev-vdW-DF2 single points on a crystal at several volumes in VASP, 3 runs (1 to 12 atoms): 356 to 1,033 s each on 16 vCPUs (AMD EPYC).", "RPBE single points on a crystal at several volumes in VASP, 3 runs (1 to 12 atoms): 25 to 621 s each on 16 vCPUs (AMD EPYC, Intel Xeon).", "BEEF-vdW single points on a crystal at several volumes in VASP, 3 runs (1 to 12 atoms): 380 to 1,097 s each on 16 vCPUs (AMD EPYC).", "r²SCAN+rVV10 single points on a crystal at several volumes in VASP, 3 runs (1 to 12 atoms): 96 to 1,146 s each on 16 vCPUs (AMD EPYC).", "a search with the learned potential PET-MAD, 5 runs (60 atoms): 59 to 96 s each on 16 vCPUs (AMD EPYC).", "rev-vdW-DF2 relaxation of a slab in VASP, with the learned potential PET-MAD choosing the steps, 7 runs (60 atoms): 646 to 1,401 s each on 16 vCPUs (AMD EPYC, Intel Xeon).", "rev-vdW-DF2 single point on a slab in VASP, with Bader's charges by critic2, 5 runs (60 atoms): 460 to 822 s each on 16 vCPUs (AMD EPYC, Intel Xeon).", "RPBE, BEEF-vdW and r²SCAN+rVV10 single points on a slab in VASP, 5 runs (60 atoms): 2,785 to 4,680 s each on 16 vCPUs (AMD EPYC).", "rev-vdW-DF2 test for spin in VASP, 5 runs (60 atoms): 2,488 to 11,316 s each on 16 vCPUs (AMD EPYC, Intel Xeon)."]}